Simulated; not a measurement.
{"formula": "NH4AsO2", "space_group": "P2_1/c", "property": "refractive index and optical absorption", "method": {"name": "r²SCAN+rVV10 by independent particles, moved to HSE06's gap, without excitons, local fields, phonons or spin–orbit coupling", "program": "dft", "known_error": "In our tests on 54 crystals with direct gaps over 1.2 eV, it missed the refractive index measured below the gap by 3% on average, while Abbe numbers were about a quarter too high, and absorption near the edge was often only half the measured."}, "notes": ["Local fields would lower the index and the absorption most for light polarised perpendicular to its chains.", "Coordinates of k are in the reciprocal axes of the conventional cell.", "The remaining notes are on the crystal's structure and ground state.", "The gap in r²SCAN+rVV10 is typically 20 to 30% too narrow, by our tests."], "structure": {"cell": {"a": 5.129, "b": 4.746, "c": 12.138, "beta": 87.51}, "sites": [["N", "4e", 0.2475, 0.2456, 0.4955], ["H", "4e", 0.0922, 0.251, 0.9433], ["H", "4e", 0.2395, 0.063, 0.5438], ["H", "4e", 0.2382, 0.0772, 0.0471], ["H", "4e", 0.422, 0.2502, 0.9493], ["As", "4e", 0.2835, 0.7236, 0.2491], ["O", "4e", 0.2346, 0.7428, 0.6099], ["O", "4e", 0.3823, 0.144, 0.7497]], "relaxed_in": "r²SCAN+rVV10", "starting_structure": "a measured one from the Crystallography Open Database"}, "values": {"refractive_index_at_long_wavelengths": 1.78, "electronic_permittivity": 3.16, "refractive_index_at_589_nm": 1.81, "refractive_index_at_589_nm_by_polarisation": {"at 38° from c": 1.73, "at 35° from a": 1.84, "along b": 1.85}, "birefringence_at_long_wavelengths": 0.107, "birefringence_at_589_nm": 0.12, "abbe_number": 33, "onset_of_direct_absorption_at_1_per_μm_eV": 5.17, "onset_above_band_gap_eV": 0.28, "onset_of_direct_absorption_at_10_per_μm_eV": 5.26, "direct_absorption_at_589_nm_per_μm": 0, "efficiency_of_an_ideal_solar_cell_0.5_μm_thick_by_direct_absorption_percent": 0.0}, "ground_state": {"method": "r²SCAN+rVV10", "program": "dft", "energy_above_hull_meV_per_atom": 0, "magnetic_order": "none"}, "notes_on_the_results": {"notes": ["Every transition is moved up by 0.88 eV, which makes the least direct gap 5.16 eV, as in HSE06. The band gap in HSE06 is 4.89 eV, and without phonons nothing is absorbed between the two.", "The transition across r²SCAN+rVV10's least direct gap, at a point near k = (0.29, 0, 0), is weak: its Kane energy 2|p|²/m is 0.53 eV, as a mean over polarisations. The first transition at that point whose mean Kane energy is 1 eV or more lies 0.11 eV higher. But absorption is strong just above that gap, so the transition across the least direct gap doesn't describe the edge.", "Some polarisation reaches 1 per μm at 5.16 eV, and at 5.30 eV all of them do, a spread of 0.14 eV. The first polarisation lies at 28° from a and the last at 22° from c, 81° apart.", "Up to 12 eV, the mean ε₂, smoothed, has peaks of 2.1 at 5.4 eV, 2.4 at 6.5 eV, 3.1 at 7.8 eV and 3.0 at 11.4 eV.", "The onsets share the error of HSE06's gap. In our tests on crystals other than halides to which it gave 4 to 6 eV, HSE06 missed 14 measured band gaps by 0.4 eV on average, nearly always too narrow, and 28 edges of absorption by as much, either way.", "The remaining notes are on the crystal's structure and ground state.", "Its volume ends 6% smaller than in the measured structure from which it began. The calculation leaves out thermal and zero-point expansion."]}, "run_times": {"this_property": ["HSE06 single point with band energies (32 atoms, 18 k-points, bands at 8 k-points): 31 s on 16 vCPUs (AMD EPYC).", "r²SCAN+rVV10 single point with independent-particle optics, 2 runs (32 atoms, 60 k-points): 16 s (1 k-point for the optics, 48 empty bands) and 3.1 min (75 empty bands) on 16 vCPUs (AMD EPYC).", "Together these used 63 vCPU-minutes."]}}